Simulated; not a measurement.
{"formula": "LaVO3", "space_group": "Imma", "property": "phonon spectrum", "method": {"name": "harmonic phonons by finite displacements in r²SCAN+U", "program": "Our DFT code for the forces and phonopy 4.13 for the interpolation, with our own scripts for the force constants and sums", "known_error": "In our tests of r²SCAN, 11 of 136 crystals with a measured structure had an imaginary mode, and in 7 crystals whose lowest mode was at 20i to 73i cm⁻¹, VASP's lay within 9 cm⁻¹ of it."}, "notes": ["The force constants are from frozen waves at 5 distinct wavevectors, on a superlattice that is at least 10 Å across.", "The LO–TO splitting is from Born charges and ε∞ found by perturbation theory in our DFT code with PBEsol+U, on the crystal as relaxed in PBEsol+U, with a U of 2.4 eV on V, so the longitudinal modes and the highest frequency are less sure than the rest.", "The zone's boundary is listed only where a wave doubles the cell.", "The dispersion's lines are in the reciprocal axes of the conventional cell, and run from Γ up to the wave that doubles the primitive cell. A point with * is interpolated, which is least sure for the lowest branches, and can make a real mode imaginary. At ζ = 0 the longitudinal modes have their shift for that direction.", "A negative frequency is an imaginary one.", "Wavevectors q are in the reciprocal axes of the conventional cell. After ≡ comes the shortest equivalent one.", "The remaining notes are on the crystal's structure and ground state.", "In our tests on oxides, the gap in r²SCAN with a U missed measured ones by 0.5 eV on average, and was about as often too wide as too narrow.", "r²SCAN+U can choose the wrong magnetic order, or give one to a crystal that really has none.", "With a U, an order of the d orbitals can distort a crystal far more than it really does."], "caution": "Some of these results are doubtful; see the notes after them.", "values": {"has_imaginary_modes": true, "most_imaginary_frequency_cm-1": -421, "most_imaginary_at": "Γ", "highest_frequency_cm-1": 693, "optical_frequencies_at_gamma_cm-1": [-421, 85, 95, 131, 134, 145, 157, 165, 184, 255, 293, 307, 340, 343, 347, 357, 361, 366, 377, 401, 419, 447, 520, 528, 540, 587, 685], "frequencies_at_zone_boundary_cm-1": {"q = (0, 0, 1) ≡ (0, 1, 0)": [-61, 73, 106, 106, 135, 137, 147, 181, 183, 218, 232, 253, 254, 267, 284, 320, 335, 339, 349, 354, 398, 433, 492, 504, 506, 527, 538, 575, 614, 668], "q = (0, 1/2, 1/2)": [76, 92, 96, 106, 107, 127, 163, 171, 198, 222, 223, 231, 273, 274, 285, 308, 317, 336, 357, 359, 387, 392, 464, 504, 514, 521, 534, 536, 682, 684], "q = (1/2, 0, 1/2)": [81, 91, 97, 98, 119, 136, 179, 185, 192, 242, 254, 271, 274, 276, 280, 308, 318, 341, 358, 361, 418, 421, 450, 468, 515, 515, 546, 562, 649, 662], "q = (1/2, 1/2, 0)": [82, 82, 106, 106, 124, 124, 177, 177, 204, 204, 262, 262, 300, 300, 316, 316, 337, 337, 362, 362, 394, 394, 460, 460, 480, 480, 549, 549, 668, 668]}, "dispersion_cm-1": {"(ζ, 0, 0)": {"ζ = 0": [-421, 0, 0, 0, 85, 95, 134, 145, 157, 165, 184, 193, 255, 293, 307, 340, 347, 357, 361, 366, 377, 401, 409, 419, 447, 520, 528, 587, 637, 685], "ζ = 1/2*": [73, 87, 98, 116, 123, 138, 166, 184, 209, 213, 223, 285, 288, 297, 304, 326, 331, 339, 343, 368, 389, 406, 414, 439, 481, 536, 550, 563, 667, 668], "ζ = 1": [-61, 73, 106, 106, 135, 137, 147, 181, 183, 218, 232, 253, 254, 267, 284, 320, 335, 339, 349, 354, 398, 433, 492, 504, 506, 527, 538, 575, 614, 668]}, "(0, ζ, 0)": {"ζ = 0": [-421, 0, 0, 0, 85, 95, 131, 134, 145, 157, 184, 217, 255, 293, 307, 340, 343, 347, 357, 366, 367, 401, 419, 438, 447, 528, 540, 587, 632, 685], "ζ = 1/2*": [-144, -46, 67, 100, 106, 114, 127, 150, 156, 164, 189, 241, 248, 304, 305, 321, 331, 339, 353, 358, 387, 387, 424, 471, 479, 526, 540, 582, 625, 681], "ζ = 1": [-61, 73, 106, 106, 135, 137, 147, 181, 183, 218, 232, 253, 254, 267, 284, 320, 335, 339, 349, 354, 398, 433, 492, 504, 506, 527, 538, 575, 614, 668]}, "(0, 0, ζ)": {"ζ = 0": [-421, 0, 0, 0, 85, 95, 131, 134, 145, 157, 165, 214, 255, 293, 307, 342, 343, 347, 357, 361, 377, 397, 419, 447, 492, 520, 528, 540, 671, 685], "ζ = 1/2*": [72, 93, 97, 98, 99, 129, 165, 180, 185, 196, 232, 249, 265, 268, 268, 321, 323, 339, 344, 365, 365, 388, 484, 488, 522, 525, 534, 537, 686, 690], "ζ = 1": [-61, 73, 106, 106, 135, 137, 147, 181, 183, 218, 232, 253, 254, 267, 284, 320, 335, 339, 349, 354, 398, 433, 492, 504, 506, 527, 538, 575, 614, 668]}}, "density_of_states": {"bin_width_cm-1": 40, "percent_of_modes": [0, 3, 11, 7, 8, 7, 7, 8, 11, 8, 3, 4, 6, 7, 1, 0, 5, 1], "percent_imaginary": 0.7}, "mean_frequency_cm-1": null, "zero_point_energy_meV_per_atom": null, "vibrational_entropy_J_per_K_mol_atoms": null, "isochoric_heat_capacity_J_per_K_mol_atoms": null}, "structure": {"cell": {"a": 5.458, "b": 7.947, "c": 5.582}, "sites": [["La", "4e", 0, 0.25, 0.4954], ["V", "4a", 0, 0, 0], ["O", "4e", 0, 0.25, 0.9188], ["O", "8g", 0.25, 0.0452, 0.25]], "relaxed_in": "r²SCAN+U (U = 1 eV on V)", "starting_structure": "a calculated one from the Open Quantum Materials Database"}, "ground_state": {"method": "r²SCAN+U", "program": "our DFT code", "energy_above_hull_meV_per_atom": 0, "magnetic_order": "antiferromagnetic"}, "notes_on_the_results": {"notes": ["There are imaginary modes at 2 of the 5 wavevectors that were calculated. The lowest calculated mode is 421i cm⁻¹ at Γ. It has 99% of its kinetic energy on O. O moves furthest. So the crystal, as calculated, would distort at 0 K.", "The optical frequencies at Γ are without the shift of the longitudinal modes, which takes none above the highest.", "The sums over the modes don't count as values, since they need every mode to be real. With every imaginary mode, which is 0.7% of all, taken as a real one of the same size, the sums over the zone give a mean frequency of 318 cm⁻¹, a zero-point energy of 59.1 meV per atom, and at 298 K an entropy of 21.5 and a heat capacity of 20.1 J/(K·mol of atoms). The lowest gap in the spectrum runs from 587 to 614 cm⁻¹.", "In a magnet with a gap, an imaginary mode of over half the spectrum's highest frequency may mean that the electrons' calculated state is itself unstable, or nearly so, to another order of charges or orbitals. Its size may then be far off, and it needn't show that the real crystal distorts.", "The forces are those of its calculated antiferromagnetic order at 0 K.", "Its d or f orbitals are ordered, and how its modes split depends on which of their states the search found.", "The remaining notes are on the crystal's structure and ground state.", "The crystal's relaxation began in space group R-3c with 10 atoms in the primitive cell, and didn't keep that symmetry.", "The lowest calculated mixture of competing phases rests on the fitted energy of V, with which that metal's compounds are usually off by 0.1 eV for each of its atoms, and seldom by over 0.3. Alloys and other metal-rich compounds of V are left out in r²SCAN+U, and one of them might lower the mixture."]}, "run_times": {"this_property": ["Our DFT code, r²SCAN+U single point, 47 runs (spin-polarised): from 16 s (20 atoms, 108 k-points) to 2.9 min (40 atoms, 54 k-points) on 16 vCPUs, summing to 66 min.", "Our DFT code, PBEsol+U single point, 4 runs (20 atoms, spin-polarised): from 12 s (24 k-points, light settings) to 16 s (36 k-points) on 4 vCPUs (AMD EPYC), summing to 56 s.", "Our DFT code, PBEsol+U single point (20 atoms, 180 k-points, spin-polarised): 12 s on 16 vCPUs (AMD EPYC).", "Our DFT code, PBEsol+U search for the lowest filling of the orbitals, 2 runs (20 atoms, 18 k-points, spin-polarised, light settings): 8 to 82 s each on 4 vCPUs (AMD EPYC).", "Our DFT code, PBEsol+U relaxation (20 atoms, 36 k-points, spin-polarised, 6 steps): 12 s on 16 vCPUs (AMD EPYC).", "Our DFT code, PBEsol+U single point with band energies, 3 runs (20 atoms, 180 k-points, spin-polarised): from 13 s (bands at 7 k-points) to 24 s (bands at 72 k-points) on 16 vCPUs (AMD EPYC), summing to 53 s.", "Our DFT code, PBEsol+U DFPT permittivity and Born charges with their ground state (20 atoms, 96 k-points, 384-point k-mesh for the field's response in a reduced basis, spin-polarised): 3.3 min on 16 vCPUs (AMD EPYC).", "phonopy, phonon spectrum and thermal properties from given force constants (10 atoms): 3 s on 4 vCPUs (Intel Xeon).", "phonopy, phonon density of states from given force constants (10 atoms): 2 s on 4 vCPUs (Intel Xeon).", "phonopy, phonon dispersion from given force constants (10 atoms): 2 s on 4 vCPUs (AMD EPYC).", "Together these used 19 vCPU-hours."]}}